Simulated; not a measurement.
{"formula": "Sc3MgIn2", "space_group": "C2/m", "property": "surface energy and work function", "of": {"face": "(0 1 0)", "termination": "Sc3MgIn2, with Sc3MgIn2 at 2.46 Å beneath it as cut"}, "method": {"name": "r²SCAN on a slab", "program": "dft", "known_error": "In our r²SCAN tests on four faces of Fe and Ni, work functions were 0.25 to 1.0 eV too low, and Fe's mean surface energy matched measurement; other magnets' are untested."}, "notes": ["The slab was started in the crystal's magnetic order, and no other was tried at the face.", "The surface stress is rough: in our test on one face of a metal, it went from 0.8 to 1.9 N/m with the mesh and the thickness.", "The slab is bare and stoichiometric. A learned potential (PET-OMat) chose its cut and starting positions, from which r²SCAN relaxed it. A reconstruction may have been missed, and no other thickness was tried."], "caution": "Some of these results are doubtful; see the notes after them.", "structure": {"cell": {"a": 8.855, "b": 4.924, "c": 12.322, "beta": 93.01}, "sites": [["Sc", "4i", 0.0033, 0, 0.2516], ["Sc", "4i", 0.3312, 0, 0.5797], ["Sc", "4i", 0.3339, 0, 0.0802], ["Mg", "4i", 0.331, 0, 0.8313], ["In", "2a", 0, 0, 0], ["In", "2c", 0, 0, 0.5], ["In", "4i", 0.3359, 0, 0.3232]], "relaxed_in": "r²SCAN", "starting_structure": "a calculated one from the Alexandria database", "slab": {"atoms": 72, "thickness_A": 14.8, "surface_cell": {"a": 8.86, "b": 12.32, "gamma": 93.0}}}, "values": {"surface_energy_J_per_m2": 1.15, "work_function_eV": 3.94, "tensile_surface_stress_averaged_over_directions_N_per_m": 1.2, "outer_atoms_move_out_from_slab_middle_A": {"Sc": {"least": -0.06, "greatest": 0.06}, "Mg": 0.24, "In": {"least": -0.03, "greatest": 0.22}}}, "ground_state": {"method": "r²SCAN", "program": "dft", "energy_above_hull_meV_per_atom": 25, "magnetic_order": "antiferromagnetic"}, "notes_on_the_results": {"notes": ["Those differ slightly, which adds to the error of any difference between the runs, and can by itself fail a check.", "The final run, on a finer mesh than the relaxation's, leaves forces of up to 0.08 eV/Å, so the moves are rough.", "The cut breaks 14.7 Sc–In (3.03 to 3.14 Å), 11.0 Sc–Sc (3.42 to 3.53 Å), 7.3 Mg–In (3.40 to 3.51 Å), 7.3 Sc–Mg (3.07 to 3.09 Å) and 3.7 In–In (3.55 Å) bonds per nm², for the two new faces together.", "The remaining notes are on the crystal's structure and ground state.", "The crystal's relaxation began in space group P-3m1 with 12 atoms in the primitive cell, and didn't keep that symmetry.", "DFT often gives a metal weak moments that the real one lacks, so this one's may not be real."]}, "run_times": {"this_property": ["The learned potential PET-OMat, first guess at the structure, which DFT may not use (24 atoms): 10 s on 4 vCPUs (AMD EPYC).", "The learned potential PET-OMat, screening and relaxations of candidate slabs, 7 runs: from 9 s (at most 96 atoms) to 2.9 min (at most 96 atoms, 14 faces) on 16 vCPUs, summing to 5.8 min.", "r²SCAN relaxation in a fixed cell (120 atoms, 9 k-points, spin-polarised, cell with vacuum, 8 steps): 22 min on 16 vCPUs (Intel Xeon).", "r²SCAN relaxation in a fixed cell (120 atoms, 8 k-points, spin-polarised, cell with vacuum, 7 steps): 14 min on 32 vCPUs (Intel Xeon).", "r²SCAN single point, 6 runs (spin-polarised): from 2.7 min (24 atoms, 520 k-points) to 21 min (120 atoms, 18 k-points, cell with vacuum) on 16 vCPUs, summing to 71 min.", "r²SCAN relaxation in a fixed cell (72 atoms, 15 k-points, spin-polarised, cell with vacuum, 5 steps): 2.1 h on 16 vCPUs (AMD EPYC).", "Together these used 67 vCPU-hours.", "These runs were for 3 cuts of its faces together."]}}